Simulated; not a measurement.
{"formula": "BaGa2Br6", "space_group": "R3", "property": "spin–orbit splittings at the band edges", "method": {"name": "r²SCAN with spin–orbit coupling", "program": "dft", "known_error": "In our tests on 11 semiconductors with no atom heavier than tellurium, r²SCAN's split-off energies were typically 5% under the measured ones (in Carrier and Wei, arXiv:cond-mat/0403409), while its gaps are usually too narrow, and its spin splittings have had only one test against measurement (Sakano et al., arXiv:1205.3005)."}, "notes": ["The bands, and so the gap, were made self-consistent with spin–orbit coupling, with no atom moved.", "Coordinates of k are in the reciprocal axes of the conventional cell.", "The remaining notes are on the crystal's structure and ground state.", "The gap of a halide in r²SCAN+rVV10 is typically 25 to 35% too narrow, by our tests."], "caution": "The crystal's structure or ground state is in some doubt; see the notes after the results.", "values": {"r²SCAN_gap_without_the_coupling_eV": 3.63, "r²SCAN_gap_with_the_coupling_eV": 3.6, "valence_top_at": "near k = (0.21, −0.15, 1.48)", "conduction_bottom_at": "zone-boundary point k = (0, 0, 1.5)", "valence_spin_splitting_meV": 11, "valence_spin_splitting_coefficient_α_eV_Å": "under 0.05", "conduction_spin_splitting_meV": 0, "conduction_spin_splitting_coefficient_α_eV_Å": "under 0.05"}, "structure": {"cell": {"a": 7.038, "c": 22.167}, "sites": [["Ba", "3a", 0, 0, 0], ["Ga", "3a", 0, 0, 0.2774], ["Ga", "3a", 0, 0, 0.3858], ["Br", "9b", 0.0087, 0.3618, 0.093], ["Br", "9b", 0.0159, 0.6613, 0.9033]], "relaxed_in": "r²SCAN+rVV10", "starting_structure": "a calculated one from the Open Quantum Materials Database"}, "ground_state": {"method": "r²SCAN+rVV10", "program": "dft", "energy_above_hull_meV_per_atom": 36, "magnetic_order": "none"}, "notes_on_the_results": {"notes": ["Without the coupling, neither edge is a threefold level that lies clear of the other bands, so no split-off energy is given.", "Spins at the valence edge: the band's two branches lie 11 meV apart. The edge lies 0.191 Å⁻¹ from the zone-boundary point k = (0, 0, 1.5), where time reversal makes them meet, and 7.7 meV higher than the band there. Near that point they have no splitting that is linear in k, or one with a coefficient under 0.05 eV Å. The fit gives about 0.042, which is too small to be resolved here.", "Spins at the conduction edge: the band's two branches lie within 1 meV of each other. Near the zone-boundary point k = (0, 0, 1.5) they have no splitting that is linear in k, or one with a coefficient under 0.05 eV Å. The fit gives about 0.015, which is too small to be resolved here.", "The remaining notes are on the crystal's structure and ground state.", "The crystal's relaxation moved far from the starting structure."]}, "run_times": {"this_property": ["r²SCAN single point, 2 runs (9 atoms): 8 s (36 k-points) and 22 s (162 k-points) on 4 vCPUs (Intel Xeon).", "r²SCAN single point with band energies, 2 runs (9 atoms, 36 k-points): 18 s (bands at 19 k-points) and 32 s (bands at 51 k-points) on 4 vCPUs (Intel Xeon).", "r²SCAN+SOC single point with band energies (9 atoms, 36 k-points, with a search for the band edges over many further k-points): 37 s on 16 vCPUs (AMD EPYC).", "Together these used 15 vCPU-minutes."]}}